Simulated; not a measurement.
{"formula": "BaAg2Te2", "space_group": "P-3m1", "property": "Bader charges", "method": {"name": "r²SCAN+rVV10, with Bader's analysis of the density", "program": "our DFT code", "known_error": "In our tests on over 100 crystals, our DFT code's and VASP's mean charges of an element differed by 0.01 e in the median, and by about 0.3 e at most, in perchlorates, where our DFT code's match a calculation with all the electrons."}, "notes": ["A Bader charge is not an oxidation state: in a salt it's usually smaller, and in an alloy it also counts how the atoms share the space.", "Our own script averages the atoms' charges, and gives any maximum of the density on a bond between two like atoms of a non-metal or metalloid to those atoms.", "The values leave out spin–orbit coupling.", "The remaining notes are on the crystal's structure and ground state.", "r²SCAN+rVV10 puts Cu's and Ag's filled d levels too high, so such a compound's gap is typically 0.6 to 1.1 eV too narrow, and can close.", "With spin–orbit coupling a gap in r²SCAN+rVV10 is usually too narrow, so it needn't be nearer the real one than the gap without."], "caution": "The crystal's structure or ground state is in some doubt; see the notes after the results.", "structure": {"cell": {"a": 4.759, "c": 7.841}, "sites": [["Ag", "2d", "1/3", "2/3", 0.3658], ["Ba", "1a", 0, 0, 0], ["Te", "2d", "1/3", "2/3", 0.7364]], "relaxed_in": "r²SCAN+rVV10", "starting_structure": "a calculated one from the Alexandria database"}, "values": {"mean_charges_e": {"Ag": 0.15, "Ba": 1.37, "Te": -0.83}, "mean_basin_volumes_Å3": {"Ag": 24.3, "Ba": 27.9, "Te": 38.7}}, "ground_state": {"method": "r²SCAN+rVV10", "program": "our DFT code", "energy_above_hull_meV_per_atom": 36, "magnetic_order": "none"}, "notes_on_the_results": {"notes": ["The remaining notes are on the crystal's structure and ground state.", "The crystal lies 36 meV per atom above another structure of this formula, one from the Materials Project in space group Pnma."]}, "run_times": {"this_property": ["Our DFT code, r²SCAN+rVV10 single point with Bader charges (5 atoms, 288 k-points): 12 s on 4 vCPUs (AMD EPYC)."]}}